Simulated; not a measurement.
{"formula": "Ti3NbB4", "space_group": "Pm", "property": "electric field gradients and quadrupole couplings", "method": {"name": "r²SCAN", "program": "dft", "known_error": "In our tests on 74 crystals, 83 quadrupole couplings of various elements lay typically 10% from the measured ones, and within 25% four times in five, though small ones can be far off."}, "notes": ["The gradients are for atoms at rest. Vzz is the tensor's principal value of largest size. A coupling is the size of eQVzz/h, for the isotope's tabulated quadrupole moment Q (Stone, IAEA, INDC(NDS)-0833, 2021). A site's number counts its element's sites in the structure's order."], "caution": "Some of these results are doubtful; see the notes after them.", "values": {"sites": {"Ti1": {"Vzz_1e21_V_per_m2": 2.22, "asymmetry": 0.35, "isotope": "49Ti", "quadrupole_coupling_size_MHz": 13.3, "highest_NQR_line_MHz": 2.81}, "Ti2": {"Vzz_1e21_V_per_m2": 2.18, "asymmetry": 0.28, "isotope": "49Ti", "quadrupole_coupling_size_MHz": 13.0, "highest_NQR_line_MHz": 2.77}, "Ti3": {"Vzz_1e21_V_per_m2": 2.15, "asymmetry": 0.47, "isotope": "49Ti", "quadrupole_coupling_size_MHz": 12.8, "highest_NQR_line_MHz": 2.69}, "Nb": {"Vzz_1e21_V_per_m2": 5.34, "asymmetry": 0.51, "isotope": "93Nb", "quadrupole_coupling_size_MHz": 41.3, "highest_NQR_line_MHz": 6.74}, "B1": {"Vzz_1e21_V_per_m2": -0.28, "asymmetry": 0.65, "Vzz_axis": "at 79° to its shortest bond (to B)", "isotope": "11B", "quadrupole_coupling_size_MHz": 0.27, "highest_NQR_line_MHz": 0.144}, "B2": {"Vzz_1e21_V_per_m2": -0.24, "asymmetry": 0.46, "Vzz_axis": "at 88° to its shortest bond (to B)", "isotope": "11B", "quadrupole_coupling_size_MHz": 0.236, "highest_NQR_line_MHz": 0.122}, "B3": {"Vzz_1e21_V_per_m2": -0.21, "asymmetry": 0.09, "Vzz_axis": "at 78° to its shortest bond (to B)", "isotope": "11B", "quadrupole_coupling_size_MHz": 0.203, "highest_NQR_line_MHz": 0.101}, "B4": {"Vzz_1e21_V_per_m2": -0.23, "asymmetry": 0.14, "Vzz_axis": "at 90° to its shortest bond (to B)", "isotope": "11B", "quadrupole_coupling_size_MHz": 0.221, "highest_NQR_line_MHz": 0.111}}}, "structure": {"cell": {"a": 4.606, "b": 3.066, "c": 6.127, "beta": 90.08}, "sites": [["Ti", "1a", 0, 0, 0], ["Ti", "1a", 0.2553, 0, 0.4985], ["Ti", "1b", 0.502, 0.5, 0.1455], ["Nb", "1b", 0.7549, 0.5, 0.6454], ["B", "1a", 0.4716, 0, 0.8552], ["B", "1a", 0.7792, 0, 0.3483], ["B", "1b", 0.2751, 0.5, 0.7946], ["B", "1b", 0.9784, 0.5, 0.2904]], "relaxed_in": "r²SCAN", "starting_structure": "a guess, made by putting other elements into another crystal's structure, and relaxing or resizing it with learned potentials"}, "ground_state": {"method": "r²SCAN", "program": "dft", "energy_above_hull_meV_per_atom": 1, "magnetic_order": "none"}, "notes_on_the_results": {"notes": ["By Löwdin's projections, B1's p orbital along the axis of Vzz holds 0.97 electrons, and the two across it 0.88 each on average; B2's p orbital along the axis of Vzz holds 0.97 electrons, and the two across it 0.89 each on average; B4's p orbital along the axis of Vzz holds 0.97 electrons, and the two across it 0.90 each on average. These counts move charge from anions to cations, so they compare only between sites with like neighbours, and to about 0.03 electron. In our tests an imbalance of under 0.2 electron followed the gradient poorly.", "At Ti1, Ti2, Ti3 and Nb, a coarser mesh of k-points may change the gradient by up to a quarter, or by 0.04 × 10²¹ V/m² where it is small."]}, "run_times": {"this_property": ["r²SCAN single point with electric field gradients, 2 runs (8 atoms): 17 s (2,100 k-points) and 33 s (4,446 k-points) on 16 vCPUs (AMD EPYC).", "r²SCAN single point (8 atoms, 1,008 k-points): 13 s on 16 vCPUs (AMD EPYC).", "Together these used 17 vCPU-minutes."]}}